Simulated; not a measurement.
{"formula": "Y3CoAl3", "space_group": "C2/m", "property": "relaxed structure and formation energy", "method": {"name": "r²SCAN", "program": "dft", "known_error": "On magnetic metals in our tests, it missed measured formation enthalpies by 0.08 eV per atom and volumes by 2% on average. Its competing phases and elements may have used one too. Put on one zero, their energies agreed within 0.13 meV per atom in nine of ten, but about one magnetic run in fifty ended in another state."}, "notes": ["A learned potential took the relaxation's first steps, and DFT finished it. No distortion of lower symmetry was looked for, except any that an order of spins or orbitals brings, so the crystal may be unstable against one.", "The hull is built from a list of measured and predicted phases of these elements, in the same method. Most of those were relaxed by a learned potential and then loosely by DFT, which in a few left the potential's cell as it was.", "In our tests the cohesive energies of 22 transition metals missed by 0.4 eV per atom on average, and a compound carries its elements' errors in proportion.", "The states at the Fermi level are averaged over about 0.1 eV.", "A label such as Y1 counts that element's sites, in the structure's order.", "The formation energy is relative to hcp Y (ferromagnetic in r²SCAN, unlike the real metal; the moments lower that metal by about 40 meV per Y atom), ferromagnetic fcc Co (lower in r²SCAN than its usual form) and fcc Al.", "Our list of phases has no other structure of this formula, so none was compared.", "r²SCAN puts the magnetic metals Cr, Fe and Co too low in energy beside many of their compounds, so one that has been made can seem unstable, most of all where that element is among its competing phases. In our tests, the formation energies of CoSb, Co₂P, Zr₂Co, HfCo₂, FeGe, FeSi and Cr₃Si lay about 0.1 to 0.2 eV per atom above measured ones, but those of Pt's alloys with Cr or Fe (CrPt₃, FePt, FePt₃ and Fe₃Pt) lay about as far below.", "A non-collinear magnetic order, of which none was calculated, may be lower.", "r²SCAN can give a metal moments that are too large, or that the real one lacks, and can choose the wrong order."], "values": {"formation_energy_eV_per_atom": -0.403, "energy_above_hull_meV_per_atom": 37, "cohesive_energy_eV_per_atom": 4.38, "band_gap_eV": 0.0, "states_at_fermi_level_per_eV_per_atom": 0.65, "unenhanced_sommerfeld_coefficient_mJ_per_K2_per_mol_of_atoms": 1.54, "density_g_per_cm3": 4.34, "volume_Å3_per_atom": 22.2, "magnetic_order": "antiferromagnetic", "kind_of_order_is_decided_in_this_method": true, "net_moment_μB_per_formula_unit": 0.0, "dimensions_of_bonding": 3, "is_polar": false, "nearest_neighbours_Å": {"Co–Al": 2.43, "Al–Al": 2.71, "Y–Co": 2.86, "Y–Al": 3.06}, "neighbours": {"Y1": "3 Co (2 at 2.92 and 1 at 3.48 Å), 7 Al at 3.06 to 3.40 Å and 6 Y at 3.57 to 3.86 Å", "Y2": "7 Al at 3.07 to 3.17 Å and 6 Y (2 at 3.65, 2 at 3.72 and 2 at 3.77 Å)", "Y3": "2 Co at 2.86 Å, 6 Al (2 at 3.08, 2 at 3.17 and 2 at 3.26 Å) and 7 Y at 3.72 to 3.86 Å", "Co": "4 Al (2 at 2.43 and 2 at 2.58 Å) and 5 Y (2 at 2.86, 2 at 2.92 and 1 at 3.48 Å)", "Al1": "3 Co (2 at 2.43 and 1 at 2.58 Å), 2 Al at 2.84 Å and 6 Y at 3.12 to 3.40 Å", "Al2": "2 Al at 2.71 and 2.73 Å (111° apart) and 7 Y (2 at 3.09, 2 at 3.15 and 3 at 3.17 Å)", "Al3": "1 Co at 2.58 Å, 1 Al at 2.71 Å (Co–Al–Al 111°) and 7 Y at 3.06 to 3.26 Å"}, "shortest_distances_of_other_pairs_Å": {"Co–Co": 3.72}, "lowest_mixture_of_other_formulas": [{"formula": "YAl", "space_group": "Pbcm", "share_of_atoms": 0.476, "formation_energy_eV_per_atom": -0.479, "structure_is_by_analogy": true}, {"formula": "Y8CoAl3", "space_group": "P6_3mc", "share_of_atoms": 0.286, "formation_energy_eV_per_atom": -0.295, "structure_is_by_analogy": true}, {"formula": "CoAl", "space_group": "Pm-3m", "share_of_atoms": 0.238, "formation_energy_eV_per_atom": -0.537, "structure_is_from": "the Materials Project"}], "energy_above_that_mixture_meV_per_atom": 37}, "structure": {"cell": {"a": 11.429, "b": 3.717, "c": 15.281, "beta": 106.77}, "sites": [["Y", "4i", 0.0174, 0, 0.3877], ["Y", "4i", 0.1251, 0, 0.9225], ["Y", "4i", 0.2417, 0, 0.241], ["Co", "4i", 0.2921, 0, 0.6261], ["Al", "4i", 0.3172, 0, 0.4636], ["Al", "4i", 0.4029, 0, 0.923], ["Al", "4i", 0.4774, 0, 0.7702]], "relaxed_in": "r²SCAN", "before_relaxation": {"source": "a calculated one from the Alexandria database", "space_group": "C2/m", "cell": {"a": 11.366, "b": 3.753, "c": 15.177, "beta": 106.64}, "sites": [["Y", "4i", 0.0207, 0, 0.3885], ["Y", "4i", 0.1245, 0, 0.921], ["Y", "4i", 0.2412, 0, 0.2444], ["Co", "4i", 0.29, 0, 0.6252], ["Al", "4i", 0.318, 0, 0.4623], ["Al", "4i", 0.402, 0, 0.9236], ["Al", "4i", 0.4775, 0, 0.769]]}}, "notes_on_the_results": {"notes": ["The relaxed crystal is itself among the listed phases, one from Alexandria."]}, "run_times": {"relaxation_and_ground_state": ["The learned potential PET-OMat, first guess at the structure, which DFT may not use (14 atoms): 10 s on 4 vCPUs (AMD EPYC).", "r²SCAN single point (14 atoms, 36 k-points, spin-polarised): 28 s on 4 vCPUs (AMD EPYC).", "r²SCAN single point, 20 runs: from 9 s (14 atoms, 144 k-points, light settings) to 3.0 min (56 atoms, 48 k-points, spin-polarised, light settings) on 16 vCPUs (AMD EPYC), summing to 16 min.", "r²SCAN relaxation, 2 runs (spin-polarised): 46 s (28 atoms, 80 k-points, 4 steps) and 51 s (14 atoms, 144 k-points, 5 steps) on 16 vCPUs (AMD EPYC).", "r²SCAN single point with band energies (28 atoms, 196 k-points, bands at 117 k-points, spin-polarised): 2.0 min on 16 vCPUs (AMD EPYC).", "Together these used 5.3 vCPU-hours."]}}